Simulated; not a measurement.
{"step": "cyclo[CH(SiH3)CHCHCHCH]* → (Cp)* + SiH3*", "abbreviations": {"Cp": "cyclopentadienyl, C5H5"}, "face": "MnP-type RhSi(011)", "about": "Part of a network of reactions for the thermal atomic layer deposition of RhSi on itself. The slab was cut from the crystal at rev-vdW-DF2's lattice (a = 5.570, b = 3.107, c = 6.393 Å), and is 7.0 Å thick, with its lowest 50% of atoms held and Si outermost. In rev-vdW-DF2 it had the lowest surface energy of 38 endings of 9 low-index faces that aren't polar, each in its smallest cell, at chemical potentials midway between those of the film's equilibria with its two neighbouring solids. In rev-vdW-DF2's tests of this slab with Cl, CO and an adatom, a finer k-mesh than the energies' moved an energy of adsorption by up to 0.02 eV (1.2%), and more held layers by 0.05 eV (3.8%), where the percentages are of those energies' mean size. The film is taken to be this form of the crystal, though it may grow in another, or be amorphous.", "method": "Plane-wave PAW DFT in our DFT code. rev-vdW-DF2 made the structures and vibrations, from starts that learned potentials proposed, and r²SCAN+rVV10, optB88-vdW and RPBE are single points on those structures. optB88-vdW is close kin to rev-vdW-DF2, so their agreement shows little, and RPBE has no dispersion, so it binds large fragments too weakly. A star marks what is adsorbed. Each fragment is alone in its cell on a clean face, where a film that grows is crowded and rough. Energies are electronic, with no zero-point energy unless they say so. The slab is Rh48Si48, with its lowest 48 atoms held, in a cell of 1.58 nm² by 25 Å, with a dipole correction. Its k-mesh is 2×2 shifted for structures and 2×2 shifted for energies, which are extrapolated from a Gaussian smearing of 0.2 eV. Each energy had a search for lower electronic states. rev-vdW-DF2's also tested for a magnet, and the other methods have spin only where it found one. Wavenumbers are with the slab held still, so by the reduced mass the stretch of a bond to one of its atoms is too low, by up to about half where that atom is much the lighter. Reactants and products are each at their lowest found, and apart, from runs that aren't among those timed here. For a metal complex that any cycle doses, a whole silane, H2, O2, O3 and N2O, that is only among the forms in which it lands from the gas. Free molecules and solids were relaxed in rev-vdW-DF2 too, in cells and meshes of their own, and each method has one cutoff for them and the slab. Atoms count as bonded within 1.22 times the sum of their covalent radii plus 0.1 Å, and hollows of different stacking aren't told apart.", "search": "The learned potential PET-MAD began 18 scans and 40 guesses with the bonds half made, and refined the lowest, which it also tried at 24 other places. Another learned potential climbed from 32 copies of the lowest tops. DFT tried 3 of the lowest paths, and a lower one may exist. Moves between sites and conformers are taken to be faster than the step. One calculator jumped between all these structures, which is the likely cause of any warning on its trajectory's energy.", "known_errors": ["Against 15 barriers of small molecules on Ru, Rh, Ir and NiAl, derived from measurements (three are those of functionals that match molecular beams, one of them RPBE), the mean absolute error was 0.41 eV (46% of the mean size) in rev-vdW-DF2, 0.50 (55%) in r²SCAN+rVV10, 0.35 (39%) in optB88-vdW and 0.16 (18%) in RPBE. On average rev-vdW-DF2 put the 7 from the gas 0.56 eV (77%) too low, the 5 splittings on the surface 0.29 eV (31%) too low and the 3 recombinations 0.28 eV (22%) too high. In rev-vdW-DF2, 29 differences between them of over 0.2 eV (0.87 on average) were 58% off, and 86% had the right sign. So rev-vdW-DF2 missed our pass mark (0.2 eV and 25%, with differences under 50% off and 85% right in sign). RPBE met it. Trends between faces are barely tested. No measured case had a halogen, a precursor or a large ligand, or was on Mo or a silicide.", "A random 162 steps were searched again on PET-MAD alone, about three times as hard and from another seed. In rev-vdW-DF2 its top was over 0.1 eV lower (about 14% of a typical barrier) in 24, and that much higher in 11. Only 10 of the lower ones were converged saddles that lead to the products, and those were at most 0.5 eV lower.", "As a test of the program alone, VASP made r²SCAN+rVV10 single points on the same structures for 1099 steps of smaller fragments without spin. Its barriers differed from our DFT code's by a mean 0.004 eV (0.6% of their mean size), and by at most 0.03."], "outcome": "On the lowest proposed path DFT couldn't converge this step's saddle, so the barrier is only an estimate, which may be too high or too low. The top is no stationary point: DFT relaxed it with its reacting coordinates held where PET-MAD's path was highest, and with springs on any other bond within the adsorbate that was about to part. Its distances from the slab were held too, as a first relaxation slid away from that point or was otherwise unsound. ", "reaction_energy_eV": {"rev-vdW-DF2": -0.31, "r²SCAN+rVV10": -0.28, "optB88-vdW": -0.38, "RPBE": -0.63, "range": "0.35 eV, 88% of their mean size (0.10 eV without RPBE)", "signs": "agree"}, "in_rev-vdW-DF2": {"apart": {"cyclo[CH(SiH3)CHCHCHCH]*": "Si to 1 Rh; H to 2 Rh; C to 1 Si (×2); C to 1 Rh (×2)", "(Cp)*": "C to 1 Si", "SiH3*": "Si to 2 Rh; H to 1 Rh"}, "at_the_top": {"bonds_to_the_slab_Å": {"Si1–Rh(s)": [2.38, 2.47], "H3–Rh(s)": [1.72], "C7–Si(s)": [2.05], "C9–Rh(s)": [2.43], "C11–Rh(s)": [2.5], "C13–Si(s)": [2.16]}, "own_bonds_Å": {"Si1–H2": 1.5, "Si1–H3": 1.7, "Si1–H4": 1.5, "C5–C7": 1.44, "C7–C9": 1.49, "C9–C11": 1.4, "C5–C13": 1.43, "C11–C13": 1.47}, "bader_charge_e": -0.42, "bader_charges_e": {"Si1": 1.93, "C5": -0.06, "C7": -0.43, "C9": -0.09, "C11": -0.09, "C13": -0.33}, "work_function_eV": {"clean": 4.84, "with_it": 4.31}, "d_band_centre_of_the_bonded_atoms_when_clean_eV": -2.06, "largest_move_of_a_slab_atom_Å": 0.3, "wavenumbers_cm-1": "91 117 131 148 198 212 233 283 288 396 505 533 577 681 716 751 762 786 799 814 882 886 899 927 965 1000 1035 1058 1165 1223 1277 1312 1362 1400 1503 2086 2102 3040 3066 3086 3111 3157", "structure_Å": "Si1 0.00 0.00 1.37; H2 -0.46 -1.11 2.27; H3 -1.63 0.45 1.26; H4 0.47 1.13 2.24; C5 2.16 -1.15 2.61; H6 1.56 -0.48 3.22; C7 3.47 -0.84 2.12; H8 4.10 -0.15 2.68; C9 4.02 -2.15 1.65; H10 5.08 -2.34 1.49; C11 3.03 -3.13 1.77; H12 3.17 -4.20 1.65; C13 1.80 -2.49 2.27; H14 1.03 -3.04 2.82; Rh(s) 1.11 -0.37 -0.70; Rh(s) -1.53 0.67 -0.44; Si(s) 3.36 -0.03 0.24; Rh(s) 3.17 -2.37 -0.61; Si(s) 0.97 -2.64 0.28"}}, "doubts": ["Some of these results are doubtful; see the notes after them."], "notes_on_the_results": {"doubts": ["cyclo[CH(SiH3)CHCHCHCH]* has a pose 0.12 eV lower in rev-vdW-DF2 that counts as broken, though its Si–H distance is only 1.97 Å, so its energy depends on where a bond is taken to end.", "On PET-MAD the molecule broke as it landed in 25 of 112 tries, so it probably also has a faster way to split than this one."]}, "run_times": ["a search for a fragment's poses with the learned potential PET-MAD (110 atoms): 1,550 s on 16 vCPUs (Intel Xeon).", "a search for a step's saddles with the learned potential PET-MAD (110 atoms): 3,855 s on 16 vCPUs (Intel Xeon).", "rev-vdW-DF2 search for a saddle and its ends in our DFT code, with the learned potential PET-MAD choosing the steps, 3 runs (110 atoms): 1,487 to 1,635 s each on 16 vCPUs (AMD EPYC, Intel Xeon).", "rev-vdW-DF2 relaxation of a slab in our DFT code (96 atoms): 34 s on 16 vCPUs (AMD EPYC).", "rev-vdW-DF2 single point on a slab in our DFT code, with a search for lower electronic states, 3 runs (96 to 110 atoms): 30 to 376 s each on 16 vCPUs (AMD EPYC).", "r²SCAN+rVV10 single point on a slab in our DFT code, with a search for lower electronic states, 2 runs (96 to 110 atoms): 138 to 202 s each on 16 vCPUs (AMD EPYC).", "optB88-vdW single point on a slab in our DFT code, with a search for lower electronic states, 2 runs (96 to 110 atoms): 26 to 70 s each on 16 vCPUs (AMD EPYC).", "RPBE single point on a slab in our DFT code, with a search for lower electronic states, 2 runs (96 to 110 atoms): 19 to 32 s each on 16 vCPUs (AMD EPYC).", "searches for saddles and their ends with a learned potential, and not DFT (110 atoms): 10 s on one shared H100.", "rev-vdW-DF2 relaxation of a held top in our DFT code, with the learned potential PET-MAD choosing the steps (110 atoms): 271 s on 16 vCPUs (AMD EPYC).", "rev-vdW-DF2 force constants of an adsorbate by finite differences in our DFT code, 3 runs (110 atoms): 534 to 607 s each on 16 vCPUs (AMD EPYC)."]}